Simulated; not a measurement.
{"formula": "SrY2O4", "space_group": "Fd-3m", "property": "spin–orbit splittings at the band edges", "method": {"name": "r²SCAN with spin–orbit coupling", "program": "dft", "known_error": "In our tests on 11 semiconductors with no atom heavier than tellurium, r²SCAN's split-off energies were typically 5% under the measured ones (in Carrier and Wei, arXiv:cond-mat/0403409), while its gaps are usually too narrow, and its spin splittings have had only one test against measurement (Sakano et al., arXiv:1205.3005)."}, "notes": ["The bands, and so the gap, were made self-consistent with spin–orbit coupling, with no atom moved.", "The crystal has an inversion, which with time reversal keeps every level twofold, so no band's spins are split.", "The remaining notes are on the crystal's structure and ground state.", "The gap in r²SCAN is typically 20 to 30% too narrow, by our tests."], "values": {"r²SCAN_gap_without_the_coupling_eV": 4.34, "r²SCAN_gap_with_the_coupling_eV": 4.34, "valence_top_at": "X", "conduction_bottom_at": "Γ", "valence_spin_splitting_meV": 0, "valence_spin_splitting_coefficient_α_eV_Å": 0, "conduction_spin_splitting_meV": 0, "conduction_spin_splitting_coefficient_α_eV_Å": 0}, "measured": ["Measured on SrY2O4 (Pnma): band gap 6.1 eV (vacuum-ultraviolet reflectance)."], "structure": {"origin_choice": 2, "cell": {"a": 9.78}, "sites": [["Sr", "8a", 0.125, 0.125, 0.125], ["Y", "16d", 0.5, 0.5, 0.5], ["O", "32e", 0.2669, 0.2669, 0.2669]], "relaxed_in": "r²SCAN", "starting_structure": "a calculated one from the Open Quantum Materials Database"}, "ground_state": {"method": "r²SCAN", "program": "dft", "energy_above_hull_meV_per_atom": 26, "magnetic_order": "none"}, "notes_on_the_results": {"notes": ["Without the coupling, neither edge is a threefold level that lies clear of the other bands, so no split-off energy is given.", "The remaining notes are on the crystal's structure and ground state.", "The crystal lies 26 meV per atom above another structure of this formula, a measured one (COD 2002282) in space group Pnma."]}, "run_times": {"this_property": ["r²SCAN+SOC single point with band energies (14 atoms, 4×4×4 k-mesh, with a search for the band edges over many further k-points): 8 s on 16 vCPUs (AMD EPYC)."]}}